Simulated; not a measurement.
{"formula": "Y2CuAl7", "space_group": "P4mm", "property": "optical response and colour of a metal", "method": {"name": "r²SCAN", "program": "dft", "known_error": "In our tests on 21 metals, its reflectance near 633 nm missed the measured one by 4 percentage points in the median, but by 19 to 28 in copper, TiN and AuAl₂, and in an earlier test by 38 in VN."}, "notes": ["The spectrum is that of independent particles, without local fields or spin–orbit coupling. The free electrons' damping isn't calculated, but taken as 0.1 eV. The transitions between bands are smeared by 0.1 eV, and their lifetimes, which would smooth peaks and dips, are left out.", "A reflectance is a flat surface's at normal incidence, and the colour is that of its mirror reflection in daylight. They and ε are means over polarisations. The film is free-standing and has that mean ε, and the sunlight is AM1.5G. The sphere is far smaller than the wavelength, and a value for a range is a mean over photon energy. The dip is the lowest clear local minimum from 390 to 750 nm, and its place is only rough.", "The lowest plasmon is taken as the first energy at which ε₁ rises through zero with an ε₂ under 2, or under 5 if that zero is sharp. The strongest peak of energy loss can lie far higher. Over 8 eV ε₁ often grazes zero, so the plasmon can be many eV wide, and another zero could have counted. Its energy hasn't been tested against measurement."], "structure": {"cell": {"a": 4.139, "c": 11.018}, "sites": [["Y", "1a", 0, 0, 0], ["Y", "1b", 0.5, 0.5, 0.4981], ["Cu", "1a", 0, 0, 0.3822], ["Al", "1a", 0, 0, 0.5933], ["Al", "1b", 0.5, 0.5, 0.1136], ["Al", "1b", 0.5, 0.5, 0.8888], ["Al", "2c", 0.5, 0, 0.264], ["Al", "2c", 0.5, 0, 0.7428]], "relaxed_in": "r²SCAN", "starting_structure": "a guess, made by putting other elements into another crystal's structure, and relaxing or resizing it with learned potentials"}, "values": {"unscreened_plasma_energy_of_free_electrons_eV": 3.5, "least_unscreened_plasma_energy_over_polarisations_eV": 3.31, "polarisation_of_plasmon_and_onset": "none, as they are those of the mean ε", "lowest_plasmon_eV": 14.45, "interband_onset_eV": null, "reflectance_percent": {"450 nm": 60, "550 nm": 61, "633 nm": 62, "650 nm": 61}, "permittivity_at_633_nm": {"ε1": -1.8, "ε2": 31}, "dip_in_reflectance": {"wavelength_nm": 480, "reflectance_percent": 59}, "interband_ε2": {"0.5 eV": 88, "0.75 eV": 58, "1 eV": 38, "1.25 eV": 41, "1.5 eV": 34, "2 eV": 31, "3 eV": 22, "5 eV": 6.1}, "plasmonic_quality_−ε1/ε2_at_633_nm": 0.06, "colour_CIELAB": {"L*": 82, "a*": 0, "b*": 1, "C*": 1}, "sunlight_absorbed_by_an_opaque_piece_percent": 37, "daylight_through_a_10_nm_film_percent": 15, "width_of_hyperbolic_range_eV": 0.0, "absorption_of_a_small_sphere_in_water_um2_per_um3": {"400 to 700 nm": 10, "700 to 1350 nm": 3.9}, "mean_interband_ε2_from_800_to_2500_nm": 49}, "ground_state": {"method": "r²SCAN", "program": "dft", "energy_above_hull_meV_per_atom": 58, "magnetic_order": "none"}, "notes_on_the_results": {"notes": ["The free electrons' plasma energy is 3.50 eV (3.6 across c and 3.3 along c). The mean ε₁ first rises through zero at 1.02 eV, but with an ε₂ of 38 that is too damped to count as a plasmon. The lowest zero that is sharp, or has little loss, is the plasmon at 14.45 eV.", "The mean ε₂ of the transitions between bands is already over 1 at 0.3 eV, the lowest energy that is looked at, so no onset is given. A clear window, in which it stays under 1 just above the plasmon, is looked for only where the plasmon lies under 5 eV.", "At 633 nm, by axis, ε is −3.4 + 32i across c and 1.4 + 29i along c. Depending on the polarisation, it reflects 63% across c and 59% along c, a contrast of 4 points.", "The absorption of a small sphere of it in water has no strong, clear peak between 0.5 and 5 eV, but rises to 62 μm² per μm³ by 5 eV. The sphere's plasmon needs ε₁ near −3.5 and a small ε₂.", "From 1.23 eV to 1.65 eV, ε₁ is negative for one polarisation and positive for another, and that is the widest of several such stretches. But to count as hyperbolic it has to be larger in size than ε₂ in both, and no such range is 0.05 eV wide. Within that stretch it comes nearest at 1.36 eV, where ε is −3.2 + 38i across c and 5.0 + 38i along c."]}, "run_times": {"this_property": ["r²SCAN single point with independent-particle optics (10 atoms, 324 k-points, 162-point k-mesh for the optics, 99 bands, k·p interpolation between the k-points): 1.7 min on 4 vCPUs (AMD EPYC)."]}}